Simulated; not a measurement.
{"formula": "RbKS", "space_group": "Pnma", "property": "point defect", "of": {"defect": "Rb on K's site"}, "method": {"name": "r²SCAN+rVV10 supercell at one k-point, searched from several starting structures in PBEsol, corrected for its size, and set against HSE06's band edges", "program": "VASP 6.6.1, with our DFT code for the band edges and the permittivity, and pydefect 0.10.1 for the correction"}, "notes": ["Charges from +4 to −2 were calculated, in a supercell of 48 atoms whose images lie 12.4 Å apart. There, at one mean-value k-point, away from Γ, VASP relaxed 22 defect structures with PBEsol, and then, with r²SCAN+rVV10, the best at each charge that the defect held. A relaxation stops, often at its first step in the second functional, once it is predicted to gain under 4 meV more in the first or 8 meV in the second, and that gain is counted. One that runs out of steps may have up to 50 meV left. The size correction (after Kumagai and Oba) uses a static permittivity of 7.3 to 8.0 by axis.", "An electron that might trap itself beside it wasn't sought. Only the nearest neighbours are listed, so longer bonds may be left out. HSE06 often makes so wide a gap too narrow, by a few tenths of an eV or, in the widest, by over 2 eV, so levels may lie further from one edge or both than is given, and one just inside the true gap may be missed. The edges' error also passes into the formation energies of charged states, and of those with a shallow or localised carrier.", "The remaining notes are on the crystal's structure and ground state.", "The gap in r²SCAN+rVV10 is typically 20 to 30% too narrow, by our tests."], "caution": "Some of these results are doubtful; see the notes after them.", "structure": {"cell": {"a": 8.135, "b": 4.977, "c": 9.38}, "sites": [["Rb", "4c", 0.0209, 0.25, 0.1821], ["K", "4c", 0.1502, 0.25, 0.576], ["S", "4c", 0.2635, 0.25, 0.8923]], "relaxed_in": "r²SCAN+rVV10", "starting_structure": "a calculated one from the Materials Project"}, "values": {"host_band_gap_eV": 3.41, "stable_charges": [0], "transition_levels": [], "formation_energy_with_fermi_level_at_valence_band_top_eV": {"0": 0.07}, "formation_energy_with_fermi_level_in_mid_gap_eV": 0.07, "growth_for_these_energies": {"favours_the_defect": "most", "chemical_potentials_from_elements_at_0_K_eV": {"Rb": 0.0, "K": -0.13}, "in_equilibrium_with": ["solid Rb₂S from the Materials Project"]}, "opposite_growth": {"chemical_potentials_from_elements_at_0_K_eV": {"Rb": 0.0, "K": 0.0}, "in_equilibrium_with": ["solid K₂S from the Materials Project"], "adds_to_formation_energy_eV": 0.13}}, "ground_state": {"method": "r²SCAN+rVV10", "program": "our DFT code", "energy_above_hull_meV_per_atom": 0, "magnetic_order": "none"}, "notes_on_the_results": {"notes": ["Aligned by the mean electrostatic potential, HSE06's valence-band top lies 0.42 eV below r²SCAN+rVV10's, and its conduction-band bottom 0.11 eV above r²SCAN+rVV10's, whose gap is 2.88 eV with the supercell's settings. Unless it is said below, a deep level stays put while those edges move, so its depth changes by that edge's shift.", "At a charge of 0, it has 4 S at 3.17 to 3.24 Å, 5 Rb at 3.67 to 3.86 Å and 2 K at 3.79 Å, where K had 4 S at 3.11 to 3.16 Å, 5 Rb at 3.64 to 3.84 Å and 2 K at 3.77 Å. At a charge of +1 the defect has the localised hole. 64% of its orbital is on one S, with 12% on another S and 7% on one Rb, up to 4.6 Å away. The first S's 3 bonds to K, of 3.09 to 3.12 Å, lengthen by between 0.03 and 0.08 Å, and its 6 bonds to Rb, of 3.24 to 3.68 Å, lengthen by between 0.03 and 0.11 Å.", "The following capture's numbers are only for information, and aren't settled, since the energy of one of its two charges isn't. At a charge of +1 the defect can capture an electron from the conduction-band bottom, which frees 3.09 eV. The atoms then move, by 3.4 amu^½ Å in mass-weighted distance, and give 0.47 eV to phonons, so the emission peaks at 2.63 eV. Of that relaxation, 0.27 eV is the correction for the cell's size, mostly for the ions' polarisation beyond it. The motion and its forces are only those within the cell. By the forces that set off that motion, the phonons' mean energy is 18 meV, and so the Huang–Rhys factor is 25. That makes the band 0.22 eV wide at half its height in the cold, and 0.37 eV at 300 K. The two states' parabolas cross 3.7 eV up, which is the classical barrier to capture without light. Any error in HSE06's gap passes into these energies.", "A hole traps itself beside it by 0.32 eV, and in the perfect crystal by 0.30 eV, so the defect hardly binds it, and the energy and levels at a charge of +1 aren't counted.", "These numbers aren't settled, and are only for information. With the Fermi level at the valence-band top, the formation energy came out at 1.47 eV at a charge of +2 and −0.25 eV at +1. A localised carrier's energy is from an orbital of the distorted cell without it, and moves with its band edge from r²SCAN to HSE06. Counted from the valence-band top, the runs put the level (+1/0) at 0.32 eV.", "The remaining notes are on the crystal's structure and ground state.", "Learned potentials relaxed some other structures of this formula and put them higher, and DFT didn't calculate them, so one may still be lower."], "on_the_method": {"known_error": "This sort of defect wasn't checked systematically, but donors' levels deeper than 0.1 eV were 0.4 eV from measured ones on average, and anion vacancies' 0.6 eV; formation energies were 0.5 eV off for Schottky and Frenkel pairs, nearly all in halides, and a like calculation of neutral oxygen vacancies was 0.8 eV off."}}, "run_times": {"this_property": ["Our DFT code, r²SCAN single point, 2 runs (12 atoms): 12 s (24 k-points) and 26 s (108 k-points) on 4 vCPUs (AMD EPYC).", "Our DFT code, r²SCAN single point with band energies (12 atoms, 24 k-points, bands at 54 k-points): 8 s on 16 vCPUs (AMD EPYC).", "Our DFT code, r²SCAN single point with band energies (12 atoms, 24 k-points, bands at 4 k-points): 13 s on 4 vCPUs (AMD EPYC).", "Our DFT code, HSE06 single point (12 atoms, 45 k-points): 69 s on 16 vCPUs (AMD EPYC).", "Our DFT code, r²SCAN single point with band energies (12 atoms, 54 k-points, bands at 4 k-points): 10 s on 4 vCPUs (AMD EPYC).", "Our DFT code, r²SCAN DFPT Γ-point phonons, permittivity and Born charges with their ground state (12 atoms, 54 k-points, further k-points of its own for the field's response): 37 s on 16 vCPUs (AMD EPYC).", "pydefect, finite-size charge corrections, 22 runs: 2 to 3 s each on 4 vCPUs (AMD EPYC), summing to 54 s.", "Its runs, timed or not, include those on the perfect crystal, and any on an element, but not those behind its hull of competing phases."]}}